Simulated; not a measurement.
{"formula": "Bi2S3", "space_group": "Pnma", "property": "point defect", "of": {"defect": "F on S's site", "site": ["S", "4c", 0.2141, 0.25, 0.3067]}, "method": {"name": "DD-RSH-CAM supercell at one k-point, with the atoms held where r²SCAN+rVV10 left them after a search in PBEsol, and corrected for its size", "program": "VASP 6.6.1, with our DFT code for the band gap and the permittivities, and pydefect 0.10.1 for the correction", "known_error": "Seventeen donors' levels were 0.19 eV from measured ones on average, but the six deeper than 0.1 eV were 0.4 off and the worst 1.7."}, "notes": ["Only the nearest neighbours are listed, so longer bonds may be left out.", "The remaining notes are on the crystal's structure and ground state.", "Without spin–orbit coupling, the gap in r²SCAN+rVV10 of a compound of Pb, Bi or Po can be far wider than the real one, as it is in PbTe and Bi₂Te₃.", "With spin–orbit coupling a gap in r²SCAN+rVV10 is usually too narrow, so it needn't be nearer the real one than the gap without."], "caution": "Some of these results are doubtful; see the notes after them.", "values": {"host_band_gap_eV": 1.93, "stable_charges": [1, -1], "further_charges_may_be_stable": true, "transition_levels": [{"charges": "+1/-1", "above_valence_band_eV": 1.91, "below_conduction_band_eV": 0.02}]}, "structure": {"cell": {"a": 11.361, "b": 3.987, "c": 11.076}, "sites": [["Bi", "4c", 0.0133, 0.25, 0.1743], ["Bi", "4c", 0.3393, 0.25, 0.9672], ["S", "4c", 0.0491, 0.25, 0.6286], ["S", "4c", 0.2141, 0.25, 0.3067], ["S", "4c", 0.3784, 0.25, 0.5572]], "relaxed_in": "r²SCAN+rVV10", "starting_structure": "a measured one from the Crystallography Open Database"}, "ground_state": {"method": "r²SCAN+rVV10", "program": "our DFT code", "energy_above_hull_meV_per_atom": 0, "magnetic_order": "none"}, "notes_on_the_results": {"notes": ["Charges from +1 to −1 were calculated, in a supercell of 60 atoms whose images lie 11.1 Å apart. There, at one mean-value k-point, away from Γ, VASP relaxed twelve defect structures with PBEsol, and then, with r²SCAN+rVV10, the best at each charge that the defect held. A relaxation stops, often at its first step in the second functional, once it is predicted to gain under 4 meV more in the first or 8 meV in the second, and that gain is counted. One that runs out of steps may have up to 50 meV left. The size correction (after Kumagai and Oba) uses a static permittivity of 19 to 95 by axis. Of three sites it is on the one that is lowest at a charge of +1, by 0.01 and 0.26 eV in PBEsol. Its other charges were started only there, and on another site its levels may differ.", "VASP then ran DD-RSH-CAM on two of the defect's structures and on the perfect cell, with the atoms held. Those are the states that were stable in r²SCAN or might become so, and the hybrid hasn't tested any other charge. The valence-band top is the perfect cell's highest level, moved by r²SCAN's step from its k-point to the true top, and the gap of 1.9 eV is DD-RSH-CAM's by our DFT code. These values leave out spin–orbit coupling, which narrows the ground state's gap by 0.47 eV. DD-RSH-CAM's share of exact exchange falls from 100% at short range to 8% at long range, which is the inverse of the crystal's electronic permittivity, and is half way between at 0.4 Å.", "As the Fermi level rises through the gap, the defect's charge goes from +1 to −1. (+1/−1) lies 1.91 eV above the valence-band top and 0.02 eV below the conduction-band bottom. It takes more than one electron at once, but there the charge 0 lies 0.01 eV higher by a hydrogen-like estimate, so near that a negative U isn't shown.", "Counting from the valence-band top, the study from r²SCAN+rVV10's energies, in HSE06's gap of 2.0 eV, has (+1/−1) at 1.90 eV. That puts (+1/−1) 0.08 eV below HSE06's conduction-band bottom.", "At a charge of +1, it has 3 Bi at 2.43 to 2.72 Å, where S had 3 Bi at 2.71 to 2.74 Å, and lies 0.7 Å off the site. At a charge of −1, it has 2 Bi at 2.24 to 2.69 Å, where S had 3 Bi at 2.71 to 2.74 Å, and lies 1.4 Å off the site.", "The level (+1/−1) lies so near the conduction-band bottom that the charge −1 may not be stable.", "The remaining notes are on the crystal's structure and ground state.", "Only estimates put some other structures of this formula higher, so one may still be lower. They rest partly on a stored DFT result in ABINIT's r²SCAN, shifted by a fit to the scale of our DFT code's r²SCAN+rVV10, and partly on a structure that a learned potential relaxed, and DFT didn't."]}, "run_times": {"this_property": ["Our DFT code, r²SCAN DFPT permittivity and Born charges with their ground state (20 atoms, 32 k-points, 108-point k-mesh for the density and further k-points of its own for the field's response): 3.1 min on 16 vCPUs (AMD EPYC).", "Our DFT code, RPA@r²SCAN dielectric matrix at one q-point with its ground state (20 atoms, 2 k-points, 2,093 empty bands, 100 eV screening cutoff): 86 s on 16 vCPUs (AMD EPYC).", "Our DFT code, DD-RSH-CAM single point (20 atoms, 24 k-points): 59 s on 32 vCPUs (AMD EPYC).", "Our DFT code, DD-RSH-CAM's screened stand-in single point with band energies (20 atoms, 24 k-points, bands at 5 k-points): 2.9 min on 32 vCPUs (AMD EPYC).", "Our DFT code, r²SCAN single point, 2 runs (20 atoms): 8 s (20 k-points) and 15 s (90 k-points) on 4 vCPUs (AMD EPYC).", "Our DFT code, r²SCAN single point with band energies, 3 runs (20 atoms, 20 k-points): from 5 s (bands at 22 k-points) to 7 s (bands at 44 k-points) on 16 vCPUs (AMD EPYC), summing to 19 s.", "Our DFT code, r²SCAN single point with band energies, 3 runs (20 atoms): from 9 s (20 k-points, bands at 10 k-points) to 18 s (48 k-points, bands at 4 k-points) on 4 vCPUs (AMD EPYC), summing to 36 s.", "Our DFT code, HSE06 single point with band energies (20 atoms, 24 k-points, bands at 5 k-points): 73 s on 32 vCPUs (AMD EPYC).", "Our DFT code, r²SCAN DFPT Γ-point phonons, permittivity and Born charges with their ground state (20 atoms, 32 k-points, 108-point k-mesh for the density and further k-points of its own for the field's response): 1.8 min on 16 vCPUs (AMD EPYC).", "pydefect, finite-size charge corrections, 13 runs: 2 to 3 s each on 4 vCPUs, summing to 30 s.", "Its runs, timed or not, include those on the perfect crystal, and the semilocal search for the defect's structures."]}}